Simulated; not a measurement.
{"formula": "ThTiSi3", "space_group": "P6_3/mmc", "property": "Bader charges", "method": {"name": "r²SCAN, with Bader's analysis of the density", "program": "our DFT code", "known_error": "In our tests on over 100 crystals, our DFT code's and VASP's mean charges of an element differed by 0.01 e in the median, and by about 0.3 e at most, in perchlorates, where our DFT code's match a calculation with all the electrons."}, "notes": ["A Bader charge is not an oxidation state: in a salt it's usually smaller, and in an alloy it also counts how the atoms share the space.", "Our own script averages the atoms' charges, and gives any maximum of the density on a bond between two like atoms of a non-metal or metalloid to those atoms.", "Electrons between the atoms, as in an electride, count as an atom's unless the density has a maximum there.", "The values leave out spin–orbit coupling."], "structure": {"cell": {"a": 6.105, "c": 5.758}, "sites": [["Th", "2c", "1/3", "2/3", 0.25], ["Ti", "2a", 0, 0, 0], ["Si", "6h", 0.7976, 0.5952, 0.25]], "relaxed_in": "r²SCAN", "starting_structure": "a calculated one, made by putting other elements into a structure from the Materials Project or the Crystallography Open Database and relaxing it with the learned potential PET-OMat"}, "values": {"mean_charges_e": {"Th": 1.78, "Ti": 1.18, "Si": -0.99}, "mean_basin_volumes_Å3": {"Th": 21.5, "Ti": 10.8, "Si": 20.2}}, "ground_state": {"method": "r²SCAN", "program": "our DFT code", "energy_above_hull_meV_per_atom": 0, "magnetic_order": "none"}, "run_times": {"this_property": ["Our DFT code, r²SCAN single point with Bader charges (10 atoms, 576 k-points): 21 s on 4 vCPUs (Intel Xeon)."]}}